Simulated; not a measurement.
{"formula": "MgZnF4", "space_group": "Pnc2", "property": "quasiparticle band gap", "method": {"name": "G₀W₀ from r²SCAN, without phonons or spin–orbit coupling, but for the values that name the coupling", "program": "dft", "known_error": "In our tests on 11 crystals to which it gave over 7 eV, G₀W₀ from r²SCAN missed the measured band gap by 0.45 eV on average and by up to 0.9, and was too wide in all five oxides and too narrow in three of four fluorides."}, "notes": ["For the gap with spin–orbit coupling, each band edge is moved as the coupling moves it in r²SCAN.", "Excitons absorb light below this gap: in our calculations on halides by 0.1 eV in a network with a narrow gap, as in PbI₂, and by 0.5 to 2.3 eV where the gap is wide or the complexes are separate, as in NaCl, LiF and Cs₂TiBr₆.", "The DFT code gives the quasiparticle levels, and our own scripts extrapolate them in plane waves and k-points and interpolate them onto a denser mesh of k-points.", "Coordinates of k are in the reciprocal axes of the conventional cell."], "caution": "Some of these results are doubtful; see the notes after them.", "structure": {"cell": {"a": 5.096, "b": 4.63, "c": 5.606}, "sites": [["Mg", "2a", 0, 0, 0], ["Zn", "2b", 0.5, 0, 0.3183], ["F", "4c", 0.1631, 0.2331, 0.2685], ["F", "4c", 0.3268, 0.7276, 0.5407]], "relaxed_in": "r²SCAN", "starting_structure": "a calculated one from the Alexandria database"}, "values": {"band_gap_eV": 9.58, "gap_type": "indirect, but nearly direct", "valence_top_at": "zone-boundary point k = (0.5, 0, 0)", "conduction_bottom_at": "Γ", "least_direct_gap_eV": 9.64, "least_direct_gap_at": "Γ", "numerical_error_eV": 0.15, "quasiparticle_weight_at_valence_top": 0.82, "quasiparticle_weight_at_conduction_bottom": 0.88, "gap_between_the_same_states_in_r²SCAN_eV": 5.52, "gap_between_the_same_states_with_bare_exchange_eV": 18.7, "band_gap_with_spin_orbit_eV": 9.58, "least_direct_gap_with_spin_orbit_eV": 9.64}, "ground_state": {"method": "r²SCAN", "program": "dft", "energy_above_hull_meV_per_atom": 6, "band_gap_eV": 5.52, "magnetic_order": "none"}, "notes_on_the_results": {"notes": ["Other k-points, in another valley or along a flat band, lie so near an edge in energy that whether the gap is direct is too close to tell. Taken at face value, the valence band is 0.04 eV lower at a point near k = (0.17, 0, 0) than at the zone-boundary point k = (0.5, 0, 0).", "On 32 k-points, with the screening and the empty bands cut off at 100 eV, G₀W₀'s gap is an unconverged 9.36 eV. Extrapolating the mesh, from 16 and 32 points, changes that by −0.02 eV. Extrapolating the basis, by runs with harder PAW files and cutoffs of up to 260 eV on a coarser mesh, and by a remainder that is fitted to higher cutoffs in small cells, changes it by +0.24 eV. The numerical error is about ±0.15 eV, mostly from the basis.", "Leaving out phonons usually makes so wide a gap wider than the real one, but G₀W₀ itself can fall short here, and the two errors then partly cancel: against measured gaps with the phonons' narrowing removed, G₀W₀ from r²SCAN was 0.3 eV too narrow in MgO and 0.9 in LiF.", "Spin–orbit coupling changes r²SCAN's gap by under 0.02 eV."]}, "run_times": {"this_property": ["G₀W₀@r²SCAN quasiparticle energies with their ground state, 6 runs (12 atoms): from 11 s (4 k-points, 350 bands, 100 eV screening cutoff) to 1.7 min (4 k-points, 1,317 bands, 260 eV screening cutoff) on 4 vCPUs (Intel Xeon), summing to 4.3 min.", "r²SCAN single point with band energies (12 atoms, 72 k-points, bands at 7 k-points): 9 s on 4 vCPUs (Intel Xeon).", "r²SCAN+SOC single point with band energies (12 atoms, 72 k-points, with a search for the band edges over many further k-points): 11 s on 16 vCPUs (Intel Xeon).", "Together these used 21 vCPU-minutes."]}}